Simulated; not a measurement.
{"property": "core-level binding energies and their shifts (XPS)", "surface": "bare Cu₂O(111)", "species": "GaMe3 (trimethylgallium), after a reaction on the surface. It is split into C2H6Ga (bonded to the surface's O) and CH3O (with O from the slab, with no bond to the surface). Within the adsorbate 1 Ga–C bond opened. Within the slab 4 Cu–O bonds opened and 1 Cu–O bond formed.", "structure_from": "r²SCAN+rVV10 in our DFT code relaxed it, after a search with a learned potential. That search was for the whole adsorbate and met this product on the way, so other products may lie lower, and the barrier to it wasn't calculated. In that functional it lies at -2.36 eV from the clean slab and the free adsorbate.", "series": ["Core levels of the products of the adsorption of the compounds MMe3 on bare Cu₂O(111), changing the central atom M", "Core levels of the products of the adsorption of GaMe3 on bare oxides, changing the oxide"], "slab": "The slab was cut from the bulk crystal, with 4 trilayers, of which the lowest 2 are held. Its back is bare and relaxed. Here its cell has 32 O, 64 Cu, Ga, 3 C and 9 H in all, on 1.24 nm², which makes 0.81 of the added species per nm². This is the stoichiometric face, whose singly bonded Cu have sunk sideways, 1.6 Å from their sites, and move easily. A face without them may be more stable, and wasn't tried. The clean face is metastable, as a rearranged form of a slab of 96 atoms lies about 0.1 eV lower in r²SCAN+rVV10.", "definition": "A binding energy is the energy that takes one electron out of that atom's core shell, with the other electrons relaxed and the nuclei held, as in the main line of an X-ray photoelectron spectrum (XPS). It counts from the clean face's vacuum level, with the substrate's own lines held where they are on the clean face, as spectra are aligned in practice. A measured spectrum counts from the sample's Fermi level, and so lies several eV lower, so it's the distances between the lines here, the substrate's included, that compare with one. A shift is this line less the other, so that a positive one is a higher binding energy. Its initial-state part is the change in the depth of the shell's Kohn–Sham level without a hole, and its final-state part is the rest, which is negative where the hole is better screened. Satellites, multiplets and vibrations are left out.", "method": "Plane-wave PAW DFT in VASP 6.6.1, in r²SCAN, HSE06 and PBEsol, all on that one structure, with a cutoff of 450 eV, real-space projectors, Gaussian smearing of 0.05 eV, the Γ point, and the Coulomb kernel cut off across the vacuum. The PAW files are O, Cu, Ga_d, C and H. Each energy is the difference of two self-consistent total energies, with and without the hole (ΔSCF). The hole is spherical and has no spin, and the rest of the core is frozen. The runs have no spin. The electron leaves the slab. Our own classical correction turns the thin slab, with a hole in every cell, into a thick solid with one hole. It treats the hole as a charge in a layered dielectric (after Komsa and Pasquarello, Phys. Rev. Lett. 110, 095505, 2013), whose permittivity is the slab's own answer to a field in r²SCAN. With a hole the bands' fillings are held, with few or no empty bands, so VASP's warnings of too few bands and of their order are expected. The energy is minimised until a step gains under 3 meV, or for at most 16 steps (twice, if those still gain over 30), in PBEsol from the ground state's orbitals, and then in each other functional from the last one's. That aims at the state which grows out of the ground state, though where the hole pulls an empty level down, electrons can drift into it. Charges are Bader's, from critic2, and count the hole's own. They're only a rough guide to a shift, since a hole makes its atom's basin swell, and the border between two atoms of one element moves easily. So a species' gain of Bader electrons overstates what the hole draws from the slab, most of all where its atom is bonded to the surface. A bond here is a distance within about 0.4 Å of the sum of two covalent radii.", "scale": "The calculation gives only differences, so each functional is made to match one measured line of each element, which no shift depends on: Ga 2p3/2 at 1116.4 eV from the Fermi level in gallium (as given by the X-Ray Data Booklet), with HSE06 made to match r²SCAN on GaMe3 gas instead; C 1s at 290.84 eV in CH4 gas (as given by Wang and Chong, 2025); O 1s at 539.9 eV in H2O gas (as given by Ozaki et al., 2016); Cu 2p3/2 at 932.7 eV from the Fermi level in copper (as given by the X-Ray Data Booklet), with HSE06 made to match r²SCAN on Cu(hfac)(vtms) gas instead. ", "known_errors": "Our lab check was on OH, water and small molecules on oxides, half of them on TiO₂. r²SCAN missed 14 measured shifts between two lines of one element in one sample by 0.30 eV on average, or 11% of their mean size (HSE06 by 0.31 eV and PBEsol by 0.29 eV), and by 1.1 at most, and had the right sign in 14 of the 14 of 0.2 eV or more. It missed 4 distances between lines of unlike elements by 0.34 eV on average, or 0.16% (HSE06 by 0.26 eV and PBEsol by 0.53 eV), and by 0.5 at most. That met our own marks. It had no case like this one, with such a species on this sort of substrate, so these values' errors may be larger. A transition metal's own line in a compound is less sure: r²SCAN missed 6 measured shifts of Ti, Cr, Fe and Co between gases by 0.45 eV on average, or 18% (HSE06 by 0.30 eV). The scale of Ga and Cu is set in a metallic crystal, and carries over to other materials less well. On such scales r²SCAN's binding energies of gases were off from measurements by -0.1 to +0.1 eV for Sn, -1.2 to -0.3 eV for Ti, -1.1 to -0.3 eV for Cr, +0.3 to +0.4 eV for Fe and +0.2 to +0.9 eV for Co (at most 0.3%), and no other element was tested. A distance between such a line and another element's has that error too, and shifts between like compounds should be surer. On the molecules by which we chose the PAW files, r²SCAN's shifts differed on average from those of all-electron PySCF, whose whole core relaxes, by 0.04 eV for Ga (2%; 4 molecules; 0.29 eV in the final-state part alone), 0.05 eV for C (1%; 10 molecules; 0.03 eV in the final-state part alone), 0.03 eV for O (2%; 8 molecules; 0.05 eV in the final-state part alone) and 0.09 eV for Cu (16%; 3 molecules; 0.10 eV in the final-state part alone). In tests on a few insulators and semiconductors, a line moved by 0.03 eV on average and 0.16 at most with the holes twice as far apart, at the same coverage (21 holes, in PBEsol); by 0.03 eV on average and 0.10 at most with a thicker slab (9 holes, in PBEsol); by 0.01 eV on average and 0.08 at most with a finer k-mesh (15 holes, in PBEsol); by 0.03 eV on average and 0.13 at most with a cutoff of 600 eV and exact projectors (9 holes, in r²SCAN). Between our thin slabs of one compound, the distance of the substrate's own lines from each other varies by up to about 0.4 eV (0.7 in SrTiO₃). No shift of a surface species from a free molecule was checked against measurements, and such a one also has the error of the face's vacuum level. The lines are for this coverage, and include the field of the species in the other cells. In three PBEsol tests outside metals, a quarter of the coverage moved a line by 0.14 to 0.37 eV, or 14 to 27% of the species' change to the vacuum level. A line also depends on its structure: bonds 0.02 Å shorter moved one molecule's Hf 4f by 0.22 eV.", "doubts_on_the_structure": ["Its slab is in a rearranged form, 0.1 eV below that of the clean face whose lines are given here, and its energy counts from that lower one."], "substrate": {"about": "Its own lines are of a hole on one atom near the clean slab's middle, which is only 4 Å under its outermost atoms, moved by their initial-state shifts to the mean of that element's atoms there.", "binding_energy_eV": {"Cu 2p3/2": {"r²SCAN": 937.39, "HSE06": 937.46, "PBEsol": 937.4}, "O 1s": {"r²SCAN": 535.73, "HSE06": 535.67, "PBEsol": 536.01}}, "standard_deviation_of_those_atoms'_levels_in_r²SCAN_eV": {"Cu": 0.1, "O": 0.0}, "electronic_permittivity_in_the_slab's_middle_in_r²SCAN": 9.9, "change_of_the_vacuum_level_from_the_clean_face's_in_r²SCAN_eV": -0.38}, "lines": [{"line": "Ga 2p3/2", "atom": "Ga1", "which_is": "Ga in C2H6Ga, bonded to 2 C, and to 2 O of the surface", "atoms_like_it_with_itself": 1, "bond_lengths_ang": {"C": [1.96, 1.96], "surface O": [1.97, 1.98]}, "height_over_the_clean_face's_outermost_heavy_atom_ang": 1.6, "binding_energy_eV": {"r²SCAN": 1121.98, "HSE06": 1122.02, "PBEsol": 1121.86}, "shifts": [{"from": "free GaMe3's Ga bonded to 3 C", "eV": {"r²SCAN": -1.18, "HSE06": -1.14, "PBEsol": -1.21}, "initial-state_part_in_r²SCAN_eV": 0.27, "final-state_part_in_r²SCAN_eV": -1.45}], "in_r²SCAN": {"bader_charge_without_and_with_the_hole_e": [1.47, 1.79], "species'_gain_of_bader_electrons_with_the_hole": 0.23, "correction_for_the_hole's_images_already_included_eV": 2.65}}, {"line": "C 1s", "atom": "C2", "which_is": "C in CH3, bonded to 3 H, and to O of the surface", "atoms_like_it_with_itself": 1, "bond_lengths_ang": {"H": [1.09, 1.09, 1.09], "surface O": [1.43]}, "height_over_the_clean_face's_outermost_heavy_atom_ang": 2.1, "doubt": "Its energy was slow to settle, probably as electrons drifted into a level that the hole pulls down. So every functional's value may include some or all of that transfer, and a measured line may be split, or lie higher. ", "binding_energy_eV": {"r²SCAN": 291.11, "HSE06": 291.15, "PBEsol": 291.03}, "shifts": [{"from": "free GaMe3's C bonded to 3 H and Ga", "eV": {"r²SCAN": 1.53, "HSE06": 1.55, "PBEsol": 1.36}, "initial-state_part_in_r²SCAN_eV": 2.57, "final-state_part_in_r²SCAN_eV": -1.04}], "in_r²SCAN": {"bader_charge_without_and_with_the_hole_e": [0.49, -0.59], "species'_gain_of_bader_electrons_with_the_hole": 0.62, "correction_for_the_hole's_images_already_included_eV": 2.69}}, {"line": "C 1s", "atom": "C3", "which_is": "C in C2H6Ga, bonded to 3 H and Ga", "atoms_like_it_with_itself": 2, "bond_lengths_ang": {"H": [1.09, 1.09, 1.09], "Ga": [1.96]}, "height_over_the_clean_face's_outermost_heavy_atom_ang": 2.4, "binding_energy_eV": {"r²SCAN": 288.7, "HSE06": 288.74, "PBEsol": 288.77}, "shifts": [{"from": "free GaMe3's C bonded to 3 H and Ga", "eV": {"r²SCAN": -0.87, "HSE06": -0.85, "PBEsol": -0.9}, "initial-state_part_in_r²SCAN_eV": 0.55, "final-state_part_in_r²SCAN_eV": -1.42}], "in_r²SCAN": {"bader_charge_without_and_with_the_hole_e": [-0.44, -1.21], "species'_gain_of_bader_electrons_with_the_hole": 0.13, "correction_for_the_hole's_images_already_included_eV": 2.78}}, {"line": "O 1s", "atom": "O4", "which_is": "surface O bonded to Cu, and to C and Ga of the species", "atoms_like_it_with_itself": 1, "bond_lengths_ang": {"Cu": [1.84], "species C": [1.43], "species Ga": [1.98]}, "height_over_the_clean_face's_outermost_heavy_atom_ang": 1.1, "binding_energy_eV": {"r²SCAN": 536.55, "HSE06": 536.52, "PBEsol": 536.7}, "shifts": [{"from": "the substrate's own line", "eV": {"r²SCAN": 0.82, "HSE06": 0.85, "PBEsol": 0.69}, "initial-state_part_in_r²SCAN_eV": -0.46, "final-state_part_in_r²SCAN_eV": 1.28}], "in_r²SCAN": {"bader_charge_without_and_with_the_hole_e": [-1.18, -0.72], "correction_for_the_hole's_images_already_included_eV": 2.56}}, {"line": "Cu 2p3/2", "atom": "Cu5", "which_is": "surface Cu bonded to O", "atoms_like_it_with_itself": 4, "bond_lengths_ang": {"O": [1.86]}, "height_over_the_clean_face's_outermost_heavy_atom_ang": -0.9, "binding_energy_eV": {"r²SCAN": 937.41, "HSE06": 937.49, "PBEsol": 937.42}, "shifts": [{"from": "the substrate's own line", "eV": {"r²SCAN": 0.02, "HSE06": 0.03, "PBEsol": 0.03}, "initial-state_part_in_r²SCAN_eV": -0.02, "final-state_part_in_r²SCAN_eV": 0.04}], "in_r²SCAN": {"bader_charge_without_and_with_the_hole_e": [0.35, 0.85], "range_of_the_like_atoms'_initial-state_shifts_from_this_one_eV": [-0.03, 0.22], "correction_for_the_hole's_images_already_included_eV": 2.15}}, {"line": "O 1s", "atom": "O6", "which_is": "surface O bonded to 3 Cu, and to Ga of the species", "atoms_like_it_with_itself": 1, "bond_lengths_ang": {"Cu": [1.84, 1.88, 1.93], "species Ga": [1.97]}, "height_over_the_clean_face's_outermost_heavy_atom_ang": -0.3, "binding_energy_eV": {"r²SCAN": 535.74, "HSE06": 535.67, "PBEsol": 536.0}, "shifts": [{"from": "the substrate's own line", "eV": {"r²SCAN": 0.01, "HSE06": 0.0, "PBEsol": -0.01}, "initial-state_part_in_r²SCAN_eV": -0.23, "final-state_part_in_r²SCAN_eV": 0.24}], "in_r²SCAN": {"bader_charge_without_and_with_the_hole_e": [-1.16, -0.77], "correction_for_the_hole's_images_already_included_eV": 2.31}}, {"line": "Cu 2p3/2", "atom": "Cu7", "which_is": "surface Cu bonded to 2 O", "atoms_like_it_with_itself": 1, "bond_lengths_ang": {"O": [1.84, 1.84]}, "height_over_the_clean_face's_outermost_heavy_atom_ang": -0.7, "binding_energy_eV": {"r²SCAN": 937.62, "HSE06": 937.69, "PBEsol": 937.62}, "shifts": [{"from": "the substrate's own line", "eV": {"r²SCAN": 0.23, "HSE06": 0.23, "PBEsol": 0.23}, "initial-state_part_in_r²SCAN_eV": 0.15, "final-state_part_in_r²SCAN_eV": 0.08}], "in_r²SCAN": {"bader_charge_without_and_with_the_hole_e": [0.58, 1.12], "correction_for_the_hole's_images_already_included_eV": 2.21}}], "agreement_of_the_functionals": {"shifts_whose_sign_they_agree_on": 5, "shifts_whose_sign_they_disagree_on": 0, "other_shifts_within_0.1_eV_of_zero_in_one_or_more": 2, "their_mean_span": "0.07 eV, or 11% of the shifts' mean size"}, "clean_face's_top_atoms'_binding_energies_in_r²SCAN_eV": ["O bonded to 3 Cu, 0.0 Å deep: 535.11", "Cu bonded to 2 O, 0.7 Å deep: 937.66", "O bonded to 4 Cu, 1.1 Å deep: 536.13", "Cu bonded to O, 1.2 Å deep: 937.54", "O bonded to 4 Cu, 2.5 Å deep: 535.58"], "structure": {"about": "In Å, with z along the outward normal. The atoms with lines are numbered, and the rest of the species and the slab's nearest atoms follow.", "cell_ang": [[11.965, 0.0, 0.0], [-5.982, 10.362, 0.0], [0.0, 0.0, 22.0]], "atoms": ["Ga1 0.00 0.00 0.00", "C2 2.65 1.17 0.47", "C3 0.28 -1.78 0.77", "O4 1.79 0.63 -0.54", "Cu5 -1.69 3.47 -2.51", "O6 -0.52 -0.32 -1.88", "Cu7 2.22 1.02 -2.29", "C -1.02 1.56 0.61", "H -1.06 1.62 1.70", "H -2.04 1.51 0.23", "H -0.57 2.48 0.23", "H 2.61 2.26 0.49", "H 3.68 0.85 0.29", "H 2.35 0.78 1.45", "H 0.66 -1.72 1.79", "H -0.65 -2.34 0.79", "H 1.01 -2.34 0.18", "O 2.63 1.40 -4.04", "Cu -1.98 -1.36 -2.34", "O -3.19 4.35 -1.84", "Cu 0.90 -1.36 -2.53", "Cu -0.40 1.41 -2.73", "Cu -0.18 5.20 -2.99", "Cu -0.31 3.08 -4.42", "Cu 1.02 3.32 -2.41", "Cu 1.09 0.63 -4.76", "Cu -3.32 3.28 -4.75", "O -3.36 1.56 -4.10", "O 2.51 4.25 -1.77", "Cu -4.72 3.52 -2.26", "Cu 4.13 0.57 -4.71", "Cu 4.01 -1.55 -2.39", "Cu 4.09 3.57 -2.30", "Cu -3.51 6.05 -2.41", "O 2.40 -2.45 -2.68", "O 5.53 -0.86 -1.69", "Cu 2.60 3.13 -4.72", "Cu 5.69 0.83 -2.30", "Cu -0.42 -1.95 -4.73", "Cu -1.85 0.74 -4.77", "Cu -1.86 5.90 -4.81"]}, "run_times": ["the ground state of a slab in VASP, in PBEsol and then r²SCAN and then HSE06, with its answer to a field (109 atoms): 2,481 s on 16 vCPUs (AMD EPYC).", "a core hole of a slab in VASP, in PBEsol and then r²SCAN and then HSE06, 7 runs (109 atoms): 2,073 to 2,265 s each on 16 vCPUs (AMD EPYC, Intel Xeon)."]}